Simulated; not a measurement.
{"formula": "Sc2S3", "space_group": "R-3m", "property": "band gap under pressure", "method": {"name": "r²SCAN+rVV10, from cells of slightly less and more volume with the shape and atoms relaxed, at 0 K", "program": "dft", "known_error": "In our tests of r²SCAN on nine mostly stiff crystals without moments, the gap's dE/d ln V was on average 1.0 eV from the measured one and its dE/dP 7 meV per GPa, though a soft crystal's error per GPa can be many times that."}, "notes": ["Its molecules, chains or layers are only weakly bound to one another, so the modulus, and any slope per GPa, is rough.", "The remaining notes are on the crystal's structure and ground state.", "The gap in r²SCAN+rVV10 is typically 20 to 30% too narrow, by our tests."], "caution": "Some of these results are doubtful; see the notes after them.", "values": {"gap_slope_with_pressure_meV_per_GPa": null, "gap_slope_with_log_volume_eV": null, "least_direct_gap_slope_with_log_volume_eV": 2.01, "hydrostatic_bulk_modulus_GPa": 27.5}, "structure": {"cell": {"a": 3.714, "c": 28.242}, "sites": [["Sc", "6c", 0, 0, 0.2733], ["S", "3a", 0, 0, 0], ["S", "6c", 0, 0, 0.4366]], "relaxed_in": "r²SCAN+rVV10", "starting_structure": "a calculated one from the Open Quantum Materials Database"}, "ground_state": {"method": "r²SCAN+rVV10", "program": "dft", "energy_above_hull_meV_per_atom": 90, "band_gap_eV": 2.0, "magnetic_order": "none"}, "notes_on_the_results": {"notes": ["With 2% less and more volume (steps of 0.02 in ln V), and the shape and atoms relaxed, the pressure changes by +0.63 and −0.46 GPa, which is a bulk modulus of 27.5 GPa. Each 1% of volume changes a by 0.15% and c by 0.71%.", "The r²SCAN+rVV10 gap changes by −82 meV when squeezed and by +72 meV when stretched. Those make no single slope. The squeezed side alone gives a dE/d ln V of 4.11 eV and the stretched side 3.60, and neither counts as a result.", "The least direct gap changes by −45 meV when squeezed and by +36 meV when stretched, so its dE/d ln V is 2.01 eV and its dE/dP is −73.3 meV per GPa.", "In this method a strain lowers the structure's energy, so it is mechanically unstable, and these results are for it with its symmetry kept.", "The remaining notes are on the crystal's structure and ground state.", "The crystal lies 90 meV per atom above another structure of this formula, one from the Materials Project in space group Fddd."]}, "run_times": {"this_property": ["r²SCAN+rVV10 relaxation in a fixed cell, 5 runs (5 atoms, 432 k-points): from 6 s (1 step) to 10 s (4 steps) on 16 vCPUs (Intel Xeon), summing to 39 s.", "r²SCAN+rVV10 relaxation in a fixed cell, 2 runs (5 atoms, 432 k-points): 20 s (4 steps) and 20 s (3 steps) on 4 vCPUs (Intel Xeon).", "r²SCAN+rVV10 single point with band energies, 3 runs (5 atoms, 100 k-points): from 7 s (bands at 30 k-points) to 8 s (bands at 41 k-points) on 4 vCPUs (Intel Xeon), summing to 22 s.", "Together these used 15 vCPU-minutes."]}}